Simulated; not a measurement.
{"formula": "K2Co(CO3)2·4H2O", "space_group": "P2_1/c", "property": "Bader charges", "method": {"name": "r²SCAN+U+rVV10 (U = 2.3 eV on Co), with Bader's analysis of the density", "program": "our DFT code", "known_error": "In our tests on over 100 crystals, our DFT code's and VASP's mean charges of an element differed by 0.01 e in the median, and by about 0.3 e at most, in perchlorates, where our DFT code's match a calculation with all the electrons."}, "notes": ["A Bader charge is not an oxidation state: in a salt it's usually smaller, and in an alloy it also counts how the atoms share the space.", "Our own script averages the atoms' charges, and gives any maximum of the density on a bond between two like atoms of a non-metal or metalloid to those atoms.", "The remaining notes are on the crystal's structure and ground state.", "In our tests on oxides, the gap in r²SCAN with a U missed measured ones by 0.5 eV on average, and was about as often too wide as too narrow.", "r²SCAN+U+rVV10 can choose the wrong magnetic order, or give one to a crystal that really has none."], "caution": "The crystal's structure or ground state is in some doubt; see the notes after the results.", "structure": {"cell": {"a": 6.674, "b": 6.151, "c": 12.075, "beta": 112.79}, "sites": [["K", "4e", 0.228, 0.1384, 0.3159], ["Co", "2a", 0, 0, 0], ["H", "4e", 0.1968, 0.6582, 0.3625], ["H", "4e", 0.2104, 0.6956, 0.9773], ["H", "4e", 0.3112, 0.1829, 0.574], ["H", "4e", 0.4315, 0.094, 0.1087], ["C", "4e", 0.2593, 0.6436, 0.1759], ["O", "4e", 0.1084, 0.727, 0.4033], ["O", "4e", 0.1235, 0.6975, 0.6508], ["O", "4e", 0.3009, 0.1619, 0.0487], ["O", "4e", 0.3169, 0.5484, 0.2782], ["O", "4e", 0.337, 0.5781, 0.0988]], "relaxed_in": "r²SCAN+U+rVV10 (U = 2.3 eV on Co)", "starting_structure": "a measured one from the Crystallography Open Database"}, "values": {"mean_charges_e": {"K": 0.88, "Co": 1.46, "H": 0.64, "C": 2.35, "O": -1.3}, "mean_basin_volumes_Å3": {"K": 19.0, "Co": 9.3, "H": 1.6, "C": 3.4, "O": 16.2}}, "ground_state": {"method": "r²SCAN+U+rVV10", "program": "our DFT code", "energy_above_hull_meV_per_atom": 0, "magnetic_order": "ferromagnetic", "kind_of_order_is_decided_in_this_method": false}, "notes_on_the_results": {"notes": ["The remaining notes are on the crystal's structure and ground state.", "The magnetic order is undecided, since the lowest states are too close to rank with confidence."]}, "run_times": {"this_property": ["Our DFT code, r²SCAN+U+rVV10 single point with Bader charges (46 atoms, 90 k-points, spin-polarised): 1.7 min on 16 vCPUs (AMD EPYC)."]}}